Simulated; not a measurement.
{"formula": "Fe3Si", "space_group": "Fm-3m", "property": "relaxed structure and ground state", "method": {"name": "PBE+D3", "program": "dft", "in_general": "The crystal is relaxed with density functional theory in a plane-wave PAW code, using PBE+D3, with spin. That is PBE, a GGA functional, with the D3(BJ) correction for dispersion forces. DFT starts from a learned potential's guess (PET-MAD or PET-OMat) where that lies near the starting structure, and from the starting structure too where the guess goes far. A few collinear magnetic orders are tried wherever a moment survives, and the relaxation keeps the starting symmetry unless such an order lowers it. All this is at 0 K, for perfectly ordered crystals, without zero-point energy, spin–orbit coupling or a Hubbard U."}, "structure": {"cell": {"a": 5.547}, "sites": [["Fe", "4a", 0, 0, 0], ["Fe", "8c", 0.25, 0.25, 0.25], ["Si", "4b", 0.5, 0.5, 0.5]], "relaxed_in": "PBE+D3", "starting_structure": "a measured one from the Crystallography Open Database", "before_relaxation": {"space_group": "Fm-3m", "cell": {"a": 5.662}, "sites": [["Fe", "4a", 0, 0, 0], ["Fe", "8c", 0.25, 0.25, 0.25], ["Si", "4b", 0.5, 0.5, 0.5]]}}, "values": {"volume_Å3_per_atom": 10.67, "density_g_per_cm3": 7.61, "formation_energy_eV_per_atom": -0.387, "band_gap_eV": 0.0, "magnetic_order": "ferromagnetic", "net_spin_moment_μB_per_formula_unit": 4.82, "largest_atomic_spin_moment_μB": 2.48}, "measured": ["Measured at an unlisted temperature: a = 5.662 Å (Buschow et al., Journal of Magnetism and Magnetic Materials, 1983; COD 9015475). The relaxed volume is 6.0% smaller."], "notes_on_the_results": {"notes": ["Relaxed Fe₃Si: space group Fm-3m, 4 atoms in the primitive cell, 10.67 Å³ per atom, 7.61 g/cm³", "Neighbours: Fe1 has 8 Fe at 2.40 Å and 6 Si at 2.77 Å. Fe2 has 10 Fe (4 at 2.40 and 6 at 2.77 Å) and 4 Si at 2.40 Å. Si has 14 Fe (8 at 2.40 and 6 at 2.77 Å). The shortest Si–Si distance is 3.92 Å.", "Formation energy: −0.387 eV per atom, from ferromagnetic bcc Fe (space group Im-3m) and Si (space group Fd-3m).", "Magnetism: ferromagnetic, with a net moment of 4.82 μB per formula unit (μ₀M = 1.315 T). The moments within atomic spheres, whose radii are about 0.4 of each atom's shortest bond and so grow with it, are Fe1 2.48, Fe2 1.24, Si −0.05 μB.", "This is the lowest state found from 14 collinear starts. On the structure relaxed from parallel spins, rougher runs with fewer k-points give the states these energies in meV per Fe, by the share of pairs that are opposed: parallel, 0; 1/4 of Fe1–Fe2 at 2.40 Å, half of Fe2–Fe2 at 2.77 Å and half of Fe1–Fe1 at 3.92 Å, +48; 1/4 of Fe1–Fe2 at 2.40 Å, 1/3 of Fe2–Fe2 at 2.77 Å and half of Fe1–Fe1 at 3.92 Å, +58. With each relaxed and with the full k-points, the best other state lies 46 meV per Fe higher. The list leaves out further states, from +104 up.", "Band gap (PBE+D3): none, so it is a metal. The density of states at the Fermi level, averaged over about 0.1 eV, is 0.80 per eV per atom. Its spin polarisation is 1%, in favour of the majority spin."]}, "run_times": {"this_calculation": ["PBE+D3 single point, 18 runs: from 1 s (4 atoms, 9×9×9 k-mesh, light settings) to 43 s (4 atoms, 9×9×9 k-mesh, spin-polarised, light settings) on 4 vCPUs, summing to 4.2 min.", "PBE+D3 relaxation, 2 runs (4 atoms, spin-polarised): 16 s (1,024 k-points, 4 steps) and 30 s (17×17×17 k-mesh, 5 steps) on 4 vCPUs.", "PBE+D3 relaxation (8 atoms, 500 k-points, spin-polarised, 7 steps): 12 s on 16 vCPUs (AMD EPYC).", "PBE+D3 single point with band energies (4 atoms, 17×17×17 k-mesh, bands at 177 k-points, spin-polarised): 8 s on 4 vCPUs (AMD EPYC).", "s-dftd3, D3 dispersion energies at several volumes (4 atoms): 2 s on 4 vCPUs (AMD EPYC).", "Together these used 24 vCPU-minutes."]}}